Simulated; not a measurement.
{"formula": "Li2PtP", "space_group": "R3m", "property": "orbital make-up of the electronic states", "method": {"name": "r²SCAN, with Löwdin's projections of the states", "program": "our DFT code", "known_error": "In our tests on 61 crystals, our DFT code and VASP agreed within 0.05 eV on a centre and 1 point on a share nine times in ten, but another choice of orbitals often changes a share by 10 to 60% of itself, and typically moves a centre by 0.1 eV, or by 0.3 for an early metal's d and 0.7 for a metal's p."}, "notes": ["Our DFT code projects the states on free atoms' orbitals, made orthogonal by Löwdin's method, and our own script averages over energy, so counts and shares are approximate.", "A shell's centre is the mean energy of the middle 80% of its filled states, over all its element's atoms, and its marks are the means around their 10% and 90% points. Its count includes its share of the bonds, so a formally empty shell has one too.", "Energies are from the Fermi level, and states are counted down to −12 eV, or −17 for P 3p. A shell may have gaps between its marks, so its centre is a mean and needn't be a level. Weight in a distant band can pull a mark far out, and the centre too.", "Densities of states are of both spins, and are converged to about 5%, except beside narrow peaks and in dips. Those at the Fermi level are averaged over about 0.1 eV, so beside a steep edge they take in its tail.", "The rest of the states lies in shells that aren't named, such as most elements' outer s, or in no orbital, as between the atoms. Most metals' empty p shells aren't projected on, so their neighbours' counts and shares take in part of that weight.", "These states are calculated without spin–orbit coupling, which would split Pt 5d."], "values": {"filled_shells": {"Pt 5d": {"electrons_per_atom": 9.1, "centre_eV": -3.66, "lower_mark_eV": -5.9, "upper_mark_eV": -1.5}, "P 3p": {"electrons_per_atom": 4.1, "centre_eV": -3.85, "lower_mark_eV": -6.4, "upper_mark_eV": -0.6}}, "states_at_the_fermi_level_per_eV_per_atom": 0.27, "mean_states_per_eV_per_atom_in_ranges_from_the_fermi_level": {"−1.5 to 0 eV": 0.41, "−0.3 to 0 eV": 0.35, "0 to 0.3 eV": 0.24, "0 to 1.5 eV": 0.13}, "shares_at_the_fermi_level_percent": {"P 3p": 47, "Pt 5d": 32, "the rest": 21}, "states_at_the_fermi_level_per_eV_per_atom_of_its_element": {"Pt 5d": 0.35, "P 3p": 0.51}}, "structure": {"cell": {"a": 4.022, "c": 12.567}, "sites": [["Li", "3a", 0, 0, 0], ["Li", "3a", 0, 0, 0.223], ["Pt", "3a", 0, 0, 0.4423], ["P", "3a", 0, 0, 0.7824]], "relaxed_in": "r²SCAN", "starting_structure": "a calculated one from the Alexandria database"}, "ground_state": {"method": "r²SCAN", "program": "our DFT code", "energy_above_hull_meV_per_atom": 0, "magnetic_order": "none"}, "notes_on_the_results": {"notes": ["Within 1.5 eV of the Fermi level the density of states, per eV and atom and averaged over about 0.1 eV, is highest (0.51) at −1.40 eV. It stays above half of that from −2.28 to +0.08 eV, which reaches beyond those 1.5 eV. Within 1.5 eV of the Fermi level it is lowest (0.076) at +1.35 eV."]}, "run_times": {"this_property": ["Our DFT code, r²SCAN single point with density of states (4 atoms, 11×11×11 k-mesh, 20×20×20 k-mesh for the density of states): 21 s on 4 vCPUs (AMD EPYC)."]}}